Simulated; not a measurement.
{"formula": "Ge3Si2O(PO4)6", "space_group": "P-31c", "property": "orbital make-up of the electronic states", "method": {"name": "r²SCAN, with Löwdin's projections of the states", "program": "our DFT code", "known_error": "In our tests on 61 crystals, our DFT code and VASP agreed within 0.05 eV on a centre and 1 point on a share nine times in ten, but another choice of orbitals often changes a share by 10 to 60% of itself, and typically moves a centre by 0.1 eV, or by 0.3 for an early metal's d and 0.7 for a metal's p."}, "notes": ["Our DFT code projects the states on free atoms' orbitals, made orthogonal by Löwdin's method, and our own script averages over energy, so counts and shares are approximate.", "A shell's centre is the mean energy of the middle 80% of its filled states, over all its element's atoms, and its marks are the means around their 10% and 90% points. Its count includes its share of the bonds, so a formally empty shell has one too.", "What a shell has below the lowest energy that is counted, as in the 2s bands of N, O and F, is left out, so its count can be short.", "Energies are from the valence-band top, and states are counted down to −12 eV, or −17 for Ge 4s. A shell may have gaps between its marks, so its centre is a mean and needn't be a level. Weight in a distant band can pull a mark far out, and the centre too.", "The shares of the highest filled and the lowest empty state are means over any states that are degenerate with them. Those within 0.3 eV can differ, since a flatter band nearby can outweigh that state.", "The remaining notes are on the crystal's structure and ground state.", "The gap in r²SCAN is typically 20 to 30% too narrow, by our tests."], "caution": "Some of these results are doubtful; see the notes after them.", "structure": {"cell": {"a": 7.98, "c": 16.496}, "sites": [["Ge", "2c", "1/3", "2/3", 0.25], ["Ge", "4f", "1/3", "2/3", 0.5241], ["Si", "4e", 0, 0, 0.1531], ["P", "12i", 0.0475, 0.3855, 0.3922], ["O", "2a", 0, 0, 0.25], ["O", "12i", 0.0463, 0.207, 0.8828], ["O", "12i", 0.1155, 0.5405, 0.9105], ["O", "12i", 0.1373, 0.4717, 0.311], ["O", "12i", 0.1988, 0.4445, 0.4592]], "relaxed_in": "r²SCAN", "starting_structure": "a measured one from the Crystallography Open Database"}, "values": {"filled_shells": {"Ge 4s": {"electrons_per_atom": 0.6, "centre_eV": -9.75, "lower_mark_eV": -11.2, "upper_mark_eV": -6.0}, "Ge 4p": {"electrons_per_atom": 1.0, "centre_eV": -6.55, "lower_mark_eV": -8.9, "upper_mark_eV": -3.2}, "Si 3p": {"electrons_per_atom": 0.9, "centre_eV": -6.25, "lower_mark_eV": -9.1, "upper_mark_eV": -3.0}, "P 3p": {"electrons_per_atom": 1.1, "centre_eV": -5.63, "lower_mark_eV": -8.6, "upper_mark_eV": -2.4}, "O 2p": {"electrons_per_atom": 5.1, "centre_eV": -3.19, "lower_mark_eV": -7.9, "upper_mark_eV": -0.7}}, "shares_within_0.3_eV_of_the_valence_band_top_percent": {"O 2p": 98, "the rest": 1}, "shares_within_0.3_eV_of_the_conduction_band_bottom_percent": {"Ge 4s": 41, "O 2p": 14, "P 3p": 3, "Ge 4p": 1, "the rest": 42}, "shares_of_the_highest_filled_state_percent": {"O 2p": 99, "the rest": 1}, "shares_of_the_lowest_empty_state_percent": {"Ge 4s": 40, "O 2p": 12, "P 3p": 2, "the rest": 46}}, "ground_state": {"method": "r²SCAN", "program": "our DFT code", "energy_above_hull_meV_per_atom": 0, "magnetic_order": "none"}, "notes_on_the_results": {"notes": ["The rest of the states lies in shells that aren't named, such as most elements' outer s, or in no orbital, as between the atoms. At the conduction-band bottom it is so large that the named shells are a poor description."]}, "run_times": {"this_property": ["Our DFT code, r²SCAN single point with density of states (72 atoms, 48 k-points, 256-point k-mesh for the density of states): 2.3 min on 16 vCPUs (AMD EPYC)."]}}